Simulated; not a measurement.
{"formula": "MnPaSbO6", "space_group": "P-31c", "property": "relaxed structure and formation energy", "method": {"name": "r²SCAN+U (U = 1.7 eV on Mn)", "program": "dft", "known_error": "On oxides and halides with a U in our tests, it missed measured formation enthalpies by 0.03 eV per atom and volumes by 1% on average."}, "notes": ["A learned potential took the relaxation's first steps, and DFT finished it. No distortion of lower symmetry was looked for, except any that an order of spins or orbitals brings, so the crystal may be unstable against one.", "The values with spin–orbit coupling rest on a further run, with no atom moved and the spins started along c. All the others leave it out. With Pa to Cm we haven't tested the coupling's effect on the formation energy against measurement, and it can differ much between functionals and between programs.", "The hull is built from a list of measured and predicted phases of these elements, in the same method. Most of those were relaxed by a learned potential and then loosely by DFT, which in a few left the potential's cell as it was.", "The energies of the metals with a U, and of O₂, F₂ and Cl₂, each have a shift that is fitted to measured formation enthalpies.", "Our list of phases has no other structure of this formula, so none was compared.", "Few compounds of Pa have been made, so a missing competing phase is likelier than usual.", "Protactinium has no stable isotope, so this crystal is radioactive.", "In our tests on oxides of divalent Mn or Ni, the gap in r²SCAN with a U was mostly too narrow, by up to 1.8 eV.", "With spin–orbit coupling a gap in r²SCAN+U is usually too narrow, so it needn't be nearer the real one than the gap without.", "r²SCAN+U can choose the wrong magnetic order, or give one to a crystal that really has none."], "values": {"formation_energy_eV_per_atom": -2.502, "energy_above_hull_meV_per_atom": 177, "band_gap_eV": 2.83, "gap_is_direct": false, "least_direct_gap_eV": 2.9, "density_g_per_cm3": 7.01, "volume_Å3_per_atom": 13.26, "magnetic_order": "antiferromagnetic", "kind_of_order_is_decided_in_this_method": true, "net_moment_μB_per_formula_unit": 0.0, "formation_energy_with_spin_orbit_eV_per_atom": -2.51, "band_gap_with_spin_orbit_eV": 2.72, "dimensions_of_bonding": 3, "is_polar": false, "nearest_neighbours_Å": {"Sb–O": 2.0, "Pa–O": 2.2, "Mn–O": 2.26}, "neighbours": {"Mn": "6 O at 2.26 Å [MnO₆ octahedron, angles 85 to 95°]", "Pa": "6 O at 2.20 Å [PaO₆ octahedron, angles 77 to 98°]", "Sb": "6 O at 2.00 Å [SbO₆ octahedron, angles 86 to 94°]", "O": "1 Sb at 2.00 Å, 1 Pa at 2.20 Å and 1 Mn at 2.26 Å"}, "shortest_distances_of_other_pairs_Å": {"Pa–Sb": 3.19, "Mn–Pa": 3.91, "Mn–Sb": 3.91}, "lowest_mixture_of_other_formulas": [{"formula": "MnPa2O6", "space_group": "C2/c", "share_of_atoms": 0.5, "formation_energy_eV_per_atom": -3.568, "structure_is_from": "our own calculations"}, {"formula": "MnSb2O6", "space_group": "P321", "share_of_atoms": 0.5, "formation_energy_eV_per_atom": -1.791, "structure_is_from": "the Materials Project"}], "energy_above_that_mixture_meV_per_atom": 177}, "structure": {"cell": {"a": 5.521, "c": 9.043}, "sites": [["Mn", "2b", 0, 0, 0], ["Pa", "2c", "1/3", "2/3", 0.25], ["Sb", "2d", "2/3", "1/3", 0.25], ["O", "12i", 0.0271, 0.3612, 0.6319]], "relaxed_in": "r²SCAN+U (U = 1.7 eV on Mn)", "before_relaxation": {"source": "a calculated one from the Alexandria database", "space_group": "P-31c", "cell": {"a": 5.558, "c": 9.248}, "sites": [["Mn", "2b", 0, 0, 0], ["Pa", "2c", "1/3", "2/3", 0.25], ["Sb", "2d", "2/3", "1/3", 0.25], ["O", "12i", 0.0246, 0.3601, 0.6327]]}}, "notes_on_the_results": {"notes": ["Through its 6 O, Mn shares corners with 6 Pa and 6 Sb. Through its 6 O, Pa shares edges with 3 Sb, and corners with 6 Mn. Through its 6 O, Sb shares edges with 3 Pa, and corners with 6 Mn.", "The formation energy is relative to Mn's fitted energy, tetragonal Pa, rhombohedral Sb and O₂'s fitted energy.", "Occupations of the d shells' natural orbitals, out of 1 for each spin, with U = 1.7 eV on Mn: Mn, majority 1.00 × 3, 0.99 × 2 and minority 0.07 × 2, 0.02 × 3.", "The band gap is indirect, from M to Γ. The least direct gap lies at M."]}, "run_times": {"relaxation_and_ground_state": ["The learned potential PET-OMat, first guess at the structure, which DFT may not use (18 atoms): 12 s on 4 vCPUs (AMD EPYC).", "r²SCAN+U single point, 4 runs (18 atoms, spin-polarised): from 20 s (48 k-points, light settings) to 34 s (48 k-points) on 4 vCPUs (Intel Xeon), summing to 99 s.", "r²SCAN+U single point, 7 runs (spin-polarised): from 13 s (18 atoms, 196 k-points) to 96 s (72 atoms, 16 k-points, light settings) on 16 vCPUs, summing to 3.7 min.", "r²SCAN+U relaxation (18 atoms, 48 k-points, spin-polarised, 6 steps): 40 s on 16 vCPUs (Intel Xeon).", "r²SCAN+U single point with band energies, 2 runs (18 atoms, 196 k-points, spin-polarised): 14 s (bands at 21 k-points) and 34 s (bands at 75 k-points) on 16 vCPUs.", "r²SCAN+U single point with band energies (18 atoms, 24 k-points, bands at 11 k-points, spin-polarised): 30 s on 4 vCPUs (Intel Xeon).", "r²SCAN+U+SOC single point with band energies, 2 runs (18 atoms, 24 k-points): 73 s (bands at 11 k-points) and 5.9 min (with a search for the band edges over many further k-points) on 16 vCPUs (Intel Xeon).", "Together these used 3.4 vCPU-hours."]}}